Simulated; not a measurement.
{"formula": "Al2O3", "space_group": "R-3c", "property": "point defect", "of": {"defect": "interstitial Ru"}, "method": {"name": "DD-RSH-CAM supercell at one k-point, with the atoms relaxed from where r²SCAN left them after a search in PBEsol, and corrected for its size, with r²SCAN's changes of energy in a larger supercell of 190 atoms", "program": "VASP 6.6.1, with our DFT code for the band gap and the permittivities, and pydefect 0.10.1 for the correction", "known_error": "Only four levels of V to Ni in semiconductors were checked, which were 0.5 eV from measured ones on average and up to 1.2; those tests had no larger supercell, no relaxation in the hybrid and no 4d or 5d guest. This method failed a later check on impurities of many sorts, though it would have passed without the cases in Ge. It missed 6 of 24 measured levels, and we allowed at most a fifth. With each missed one put at a band edge, it was off by 19% of the gap on average, and a guess of mid-gap by 28%. That leaves out 82 more, which it hadn't settled or hadn't been run for. Of the 17 in hosts other than Ge it missed 3, and was off by 14%, against that guess's 25%."}, "notes": ["Charges from +4 to −4 were calculated, in a supercell of 80 atoms whose images lie 9.5 Å apart. There, at one mean-value k-point, away from Γ, VASP relaxed 21 defect structures with PBEsol, and then, with r²SCAN, the best at each charge that the defect held. A relaxation stops, often at its first step in the second functional, once it is predicted to gain under 4 meV more in the first or 8 meV in the second, and that gain is counted. One that runs out of steps may have up to 50 meV left. The size correction (after Kumagai and Oba) uses a static permittivity of 9.3 to 11.3 by axis.", "Where Ru has a partly filled d or f shell, its levels are less sure, since its starting structures and spins come from semilocal functionals, and a hybrid too can misplace such a shell.", "No charge more positive than +4 was calculated, though it may reach one, so a level may be missing. Each charge's spin was chosen at a k-point that splits degenerate levels, and in PBEsol unless another came close there, so a higher one may be the true one. Only its likeliest places were calculated, so a lower one may have been missed. Only the nearest neighbours are listed, so longer bonds may be left out.", "The remaining notes are on the crystal's structure and ground state.", "The gap in r²SCAN is typically 20 to 30% too narrow, by our tests."], "caution": "Some of these results are doubtful; see the notes after them.", "structure": {"cell": {"a": 4.759, "c": 12.995}, "sites": [["Al", "12c", 0, 0, 0.1481], ["O", "18e", 0.3064, 0, 0.25]], "relaxed_in": "r²SCAN", "starting_structure": "a measured one from the Crystallography Open Database"}, "values": {"host_band_gap_eV": 10.05, "stable_charges": [4, 3, 2, 1, 0, -2, -4], "further_charges_may_be_stable": true, "transition_levels": [{"charges": "+4/+3", "above_valence_band_eV": 1.56, "below_conduction_band_eV": 8.5}, {"charges": "+3/+2", "above_valence_band_eV": 2.94, "below_conduction_band_eV": 7.12}, {"charges": "+2/+1", "above_valence_band_eV": 6.78, "below_conduction_band_eV": 3.28}, {"charges": "+1/0", "above_valence_band_eV": 7.9, "below_conduction_band_eV": 2.15}, {"charges": "0/-2", "above_valence_band_eV": 7.96, "below_conduction_band_eV": 2.09}, {"charges": "-2/-4", "above_valence_band_eV": 9.29, "below_conduction_band_eV": 0.77}], "capture_of_a_carrier": {"charge_before": 1, "captures": "hole", "zero_phonon_line_eV": 6.78, "relaxation_energy_eV": 1.8, "mean_phonon_energy_meV": 84, "huang_rhys_factor": 21.5, "classical_barrier_to_nonradiative_capture_eV": 3.44, "emission_peak_if_radiative_eV": 4.98, "emission_width_at_300_K_eV": 0.95}}, "ground_state": {"method": "r²SCAN", "program": "our DFT code", "energy_above_hull_meV_per_atom": 0, "magnetic_order": "none"}, "notes_on_the_results": {"notes": ["VASP then relaxed the perfect cell and nine of the defect's structures in DD-RSH-CAM, on the same lattice. The perfect cell's atoms hardly moved. The valence-band top is the perfect cell's highest level, moved by r²SCAN's step from its k-point to the true top. The gap of 10.05 eV is DD-RSH-CAM's by our DFT code on r²SCAN's structure, less the 0.01 eV by which relaxing narrowed it at the cell's k-point. DD-RSH-CAM's share of exact exchange falls from 100% at short range to 33% at long range, which is the inverse of the crystal's electronic permittivity, and is half way between at 0.3 Å.", "With r²SCAN, VASP also relaxed the states that are stable or nearly so in a larger supercell, of 190 atoms whose images lie 12.7 Å apart, and corrected them likewise. That changed their energies by −0.12 eV at +4, −0.11 eV at +3, −0.07 eV at +2, −0.06 eV at +1, −0.21 eV at 0, −0.25 eV at −1, −0.39 eV at −2, −0.44 eV at −3 and +0.01 eV at −4. DD-RSH-CAM wasn't run in that cell, and its energies at those charges are given the same changes. A still larger cell might move a level by up to as much again, either way.", "As the Fermi level rises through the gap, the defect's charge goes from +4 to +3, then +2, then +1, then 0, then −2, then −4. (+4/+3) lies 1.56 eV above the valence-band top and 8.50 eV below the conduction-band bottom. (+3/+2) lies 2.94 eV above the valence-band top and 7.12 eV below the conduction-band bottom. (+2/+1) lies 6.78 eV above the valence-band top and 3.28 eV below the conduction-band bottom. (+1/0) lies 7.90 eV above the valence-band top and 2.15 eV below the conduction-band bottom. (0/−2) lies 7.96 eV above the valence-band top and 2.09 eV below the conduction-band bottom. It takes more than one electron at once, but there the charge −1 lies 0.02 eV higher, so near that a negative U isn't shown. (−2/−4) lies 9.29 eV above the valence-band top and 0.77 eV below the conduction-band bottom. It takes more than one electron at once (negative U), and there the charge −3 lies 0.41 eV higher.", "Counting from the valence-band top, the study from r²SCAN's energies, in HSE06's gap of 8.1 eV, has (+4/+3) at 0.83 eV; (+3/+2) at 1.87 eV; (+2/+1) at 5.49 eV; (+1/0) at 6.34 eV; (0/−2) at 6.57 eV. That puts (+4/+3) 7.27 eV, (+3/+2) 6.22 eV, (+2/+1) 2.61 eV, (+1/0) 1.76 eV and (0/−2) 1.52 eV below HSE06's conduction-band bottom.", "At a charge of +2, it has 6 O at 2.04 Å and 2 Al at 2.27 Å. At a charge of +1, with one unpaired electron and 80% of the atoms' spin on one Ru, it has 6 O at 2.08 to 2.22 Å and 2 Al at 2.24 Å. At a charge of +3, with one unpaired electron and 89% of the atoms' spin on one Ru, it has 6 O at 1.97 to 2.00 Å and 2 Al at 2.32 Å. At a charge of 0, it has 5 O at 2.03 to 2.32 Å and 2 Al at 2.15 to 2.32 Å. At a charge of +4, with two unpaired electrons and 84% of the atoms' spin on one Ru, it has 6 O at 1.94 Å and 2 Al at 2.35 Å.", "The defect's own relaxation in DD-RSH-CAM gained 0.07 eV at +4, 0.09 eV at +3, 0.05 eV at +2, 0.03 eV at +1, 0.04 eV at 0, 0.13 eV at −1, 0.11 eV at −2, 0.19 eV at −3 and 0.20 eV at −4.", "At a charge of +1 the defect can capture a hole from the valence-band top, which frees 6.78 eV. The atoms then move, by 1.5 amu^½ Å in mass-weighted distance, and give 1.80 eV to phonons, so the emission peaks at 4.98 eV. Of that relaxation, 0.52 eV is the correction for the cell's size, mostly for the ions' polarisation beyond it. The motion and its forces are only those within the cell. By the forces that set off that motion, the phonons' mean energy is 84 meV, and so the Huang–Rhys factor is 21. That makes the band 0.91 eV wide at half its height in the cold, and 0.95 eV at 300 K. The two states' parabolas cross 3.4 eV up, which is the classical barrier to capture without light. Any error in DD-RSH-CAM's gap passes into these energies. Stiff modes rule the phonons' mean energy, so the Huang–Rhys factor is a lower bound. This isn't the light of a transition within Ru's own d or f shells, which wasn't calculated. This hybrid's light wasn't checked against measurement.", "In the study in r²SCAN, the last hole at a charge of +4 is bound hardly more deeply, if at all, than one that traps itself in the perfect crystal, which gains 0.81 eV with its self-interaction avoided. So it may belong or pass to the host, and that charge may not be stable. In our tests on nine oxides of Zn, Cd or main-group metals, DD-RSH-CAM's gap was always wider than the measured one, by 0.7 eV on average. So this gap may be too wide, and levels may lie nearer one edge or both than is given.", "The functionals r²SCAN, HSE06 and DD-RSH-CAM agree that this defect can turn positive (a donor level) or negative (an acceptor level), but not on its charges: in r²SCAN it is stable at a charge of +4, +3, +2, +1, 0 and −2; in HSE06 and DD-RSH-CAM at +4, +3, +2, +1, 0, −2 and −4. A level counts here however deep it is, and needn't dope the crystal. Further charges may be stable in each. Of the levels that can be compared, (+4/+3) differs most: r²SCAN, HSE06 and DD-RSH-CAM put it 10%, 5% and 16% of the way up their gaps, and differ by 11% of the gap. These results aren't independent: each hybrid starts from r²SCAN's structures and spins and tries no other charge, and r²SCAN takes HSE06's band edges.", "Across a series of dopants between the atoms in this crystal, r²SCAN, HSE06 and DD-RSH-CAM agree on the trend of the levels that all three give as values. Among 8 dopants, 30 pairs of those levels have the same charges and lie at least 5% of the gap apart in some functional, and all three put 30 of these pairs in the same order. That leaves out any level that one of them doesn't settle, on which they may agree less. On whether a dopant can turn positive, negative, both or neither anywhere in the gap, they agree for 8 of the 8 whose stable charges all three give."]}, "run_times": {"this_property": ["Our DFT code, r²SCAN DFPT permittivity and Born charges with their ground state (10 atoms, 100 k-points, further k-points of its own for the field's response): 6 s on 4 vCPUs (AMD EPYC 9R45).", "Our DFT code, RPA@r²SCAN dielectric matrix at one q-point with its ground state (10 atoms, 9 k-points, 763 empty bands, 150 eV screening cutoff): 12 s on 4 vCPUs (Intel Xeon).", "Our DFT code, DD-RSH-CAM single point (10 atoms, 4×4×4 k-mesh): 7 s on 16 vCPUs (AMD EPYC).", "Our DFT code, DD-RSH-CAM's screened stand-in single point with band energies (10 atoms, 4×4×4 k-mesh, bands at 1 k-point): 6 s on 16 vCPUs (AMD EPYC).", "Our DFT code, r²SCAN single point (10 atoms, 100 k-points): 6 s on 4 vCPUs (Intel Xeon).", "Our DFT code, HSE06 single point with band energies (10 atoms, 4×4×4 k-mesh, bands at 1 k-point): 9 s on 16 vCPUs (AMD EPYC).", "Our DFT code, r²SCAN single point with band energies (10 atoms, 6×6×6 k-mesh, bands at 4 k-points): 5 s on 4 vCPUs (Intel Xeon).", "Our DFT code, r²SCAN DFPT Γ-point phonons, permittivity and Born charges with their ground state (10 atoms, 100 k-points, further k-points of its own for the field's response): 9 s on 16 vCPUs (AMD EPYC).", "pydefect, finite-size charge corrections, 45 runs: 2 to 4 s each on 4 vCPUs (AMD EPYC), summing to 1.9 min.", "Its runs, timed or not, include those on the perfect crystal, and the semilocal search for the defect's structures."]}}